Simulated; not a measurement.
{"formula": "Li6HfTi2N6", "space_group": "P-3", "property": "refractive index and optical absorption", "method": {"name": "r²SCAN by independent particles, moved to HSE06's gap, without excitons, local fields, phonons or spin–orbit coupling", "program": "dft", "known_error": "In our tests on 54 crystals with direct gaps over 1.2 eV, it missed the refractive index measured below the gap by 3% on average, while Abbe numbers were about a quarter too high, and absorption near the edge was often only half the measured."}, "notes": ["The onsets share the error of HSE06's gap. In our tests on 150 semiconductors to which it gave 1 to 4 eV, HSE06 missed the measured gap by 0.3 eV on average, and was up to about 1 eV too narrow in ionic ones.", "The remaining notes are on the crystal's structure and ground state.", "The gap in r²SCAN is typically 20 to 30% too narrow, by our tests."], "values": {"refractive_index_at_long_wavelengths": 2.63, "electronic_permittivity": 6.92, "refractive_index_at_589_nm": 2.84, "refractive_index_at_589_nm_by_polarisation": {"across c": 3.01, "along c": 2.45}, "birefringence_at_long_wavelengths": 0.425, "birefringence_at_589_nm": 0.566, "abbe_number": 9.3, "onset_of_direct_absorption_at_1_per_μm_eV": 3.35, "onset_above_band_gap_eV": 0.73, "onset_of_direct_absorption_at_10_per_μm_eV": 3.36, "direct_absorption_at_589_nm_per_μm": 0, "efficiency_of_an_ideal_solar_cell_0.5_μm_thick_by_direct_absorption_percent": 1.5}, "structure": {"cell": {"a": 5.457, "c": 5.388}, "sites": [["Li", "6g", 0.0284, 0.3516, 0.3761], ["Hf", "1a", 0, 0, 0], ["Ti", "2d", "1/3", "2/3", 0.9557], ["N", "6g", 0.0162, 0.3463, 0.7807]], "relaxed_in": "r²SCAN", "starting_structure": "a calculated one, made by putting other elements into a structure from the Materials Project or the Crystallography Open Database and relaxing it with the learned potential PET-OMat"}, "ground_state": {"method": "r²SCAN", "program": "dft", "energy_above_hull_meV_per_atom": 23, "magnetic_order": "none"}, "notes_on_the_results": {"notes": ["Every transition is moved up by 0.83 eV, which makes the least direct gap 3.35 eV, as in HSE06. The band gap in HSE06 is 2.62 eV, and without phonons nothing is absorbed between the two.", "The transition across r²SCAN's least direct gap, at Γ, is allowed: its Kane energy 2|p|²/m is 2.01 eV, as a mean over polarisations (3.0 across c and 0.00 along c). Several states lie at each end, and the Kane energy is summed over those at one end.", "The polarisations' onsets lie close together: their spread, from where one reaches 1 per μm to where all do, is 0.04 eV.", "Up to 10 eV, the mean ε₂, smoothed by 0.1 eV, has peaks of 14 at 3.9 eV and 8.7 at 6.6 eV.", "Sunlight (AM1.5G) offers 4.8 mA/cm² above the band gap of 2.62 eV, of which a film 500 nm thick on a mirror, with no reflection at its front, absorbs 0.7 by direct transitions. With only the radiative loss of a perfect absorber with that gap, a film's efficiency would be 1.5%. With so indirect a gap a real film also absorbs with a phonon's help, as silicon does, and could be far more efficient."]}, "run_times": {"this_property": ["HSE06 single point with band energies (15 atoms, 81 k-points, bands at 4 k-points): 23 s on 16 vCPUs (Intel Xeon).", "r²SCAN single point with independent-particle optics (15 atoms, 150 k-points, 100 bands, k·p interpolation between the k-points): 39 s on 4 vCPUs (Intel Xeon).", "r²SCAN single point with independent-particle optics (15 atoms, 150 k-points, 1 k-point for the optics, 37 empty bands): 20 s on 4 vCPUs (Intel Xeon).", "Together these used 10 vCPU-minutes."]}}